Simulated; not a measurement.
{"material": "amorphous AlErO₃ on monolayer MoTe₂", "family": "amorphous insulators on monolayer channels", "design": {"channel": "MoTe2", "host": "Al", "guest": "Er", "share": 0.5, "nitrogen": 0}, "what": "one periodic stack of amorphous AlErO₃ and monolayer MoTe₂, with two interfaces", "formula": "Al30Er30Mo12H8O94Te24", "method": "A stack is periodic, with one perfect trigonal prismatic sheet of 12 formula units between the two faces of a film of the insulator. The film was melted and quenched alone by the learned potential PET-MAD, with every mass set to 25 u, and four hydrogens on each face, which extra anions balance (two H₂O in an oxide). Restraints kept it within 21 Å, the anions apart, and each hydrogen on an anion near its face. That potential, with D3's dispersion, laid the sheet on the film and set the stack's height. Then r²SCAN+rVV10 relaxed its atoms for up to about eight steps at Γ, and r²SCAN at one other k-point lined up the sheet and the film's middle by the potentials at their atoms. The insulator's edges are medians over 6 cells of the glass alone, which PET-MAD quenched and r²SCAN relaxed. They are from PBE0 with 1/ε∞ of exact exchange, in one snapshot of PET-MAD's zero-point and 300 K vibrations. The sheet is cut from the 2H crystal, as r²SCAN+rVV10 relaxes that. Its edges are the free sheet's in HSE06, each moved as spin–orbit coupling moves r²SCAN's. The code is our DFT code, but for the crystal, the spin–orbit shifts and the glass's ε∞, which are VASP's.", "check_against_measurements": {"summary": "This method failed its check, against 20 barriers for holes by photoemission on MoS₂ and WS₂ of one or more layers. A change of insulator was 1.31 eV off (root mean square), where 0.5 was allowed and predicting no change gives 1.28. The values were 1.0 eV off, and the worst, one each of TiO₂ and ZnO, 2.5 eV. Three changes of channel on silica were 0.95 eV off, against 0.57. Six conduction edges by internal photoemission were from 0.4 eV too low to 1.4 eV too high. These figures are from before hydrogen was tethered to the anions in the melt. The channel's gap, which the barrier for electrons subtracts, is unchecked, as are the density, the permittivity and the bonds.", "properties": {}}, "known_limit": "Where our DFT code holds a lanthanide's 4f shell in the core, it uses pslibrary's PAW files with an added f projector. That projector was set by agreement with VASP, so a repeat in VASP isn't wholly independent.", "caveats": ["The barriers rest on the dipoles of the film's faces, which the potential and the assumed amount of hydrogen set, and the standard errors leave that out. The potential feels no long-range field, and nothing keeps a film unpolarised. So a stack's barriers are for the film's middle, between faces whose own can differ by 2 eV. An insulator that is grown on a sheet may meet it quite differently, and its screening of the sheet's gap isn't included.", "A stack has a gap if r²SCAN gives it over 0.3 eV at its one k-point. The others are averaged in, and the mean is unsound if they are the majority.", "The learned potential treated Er as Y. DFT has Er with its 4f shell in the core, so the edges leave out any 4f levels.", "By our own rule, a cell is partly crystallised if its cations' strongest Bragg peak is over half a perfect crystal's. Glassy ones have 0.15 to 0.4 of it, and some lie between.", "The hybrid's gaps of these glasses can miss those of real films by about 2 eV either way. Silica's is 9.9 eV against a measured 8.9 (Afanas'ev and Stesmans, 2000).", "The quick quench leaves defects in some films, such as molecules of water, or silicon with under four anions."], "this_stack": {"electron_barrier_ev": 2.716, "hole_barrier_ev": 2.294, "r2scan_gap_at_one_k_point_ev": 1.411}, "mean_of_all_stacks": {"electron_barrier_ev": 2.323, "hole_barrier_ev": 2.687, "percent_with_a_gap": 100.0}, "partly_crystallised": false, "strongest_bragg_peak_of_the_cations": 0.16, "closest_pair_across_without_hydrogen": {"atoms": "Te–O", "angstrom": 2.78}, "hydrogens_on_no_anion": 0, "quench_ps": 14.1, "structure_from_learned_potential": {"lattice_angstrom": [[12.271, 0.0, 0.0], [-6.135, 10.627, 0.0], [0.0, 0.0, 25.537]], "sites_fractional": [["Mo", 0.1556, 0.6647, 0.0702], ["Te", 0.8238, 0.3321, 0.9998], ["Te", 0.8207, 0.3338, 0.1423], ["Mo", 0.327, 0.9994, 0.0674], ["Te", 0.9893, 0.6629, 0.9988], ["Te", 0.9876, 0.664, 0.1397], ["Mo", 0.16, 0.1707, 0.0706], ["Te", 0.8203, 0.8325, 0.9997], ["Te", 0.825, 0.8308, 0.1416], ["Mo", 0.3226, 0.4977, 0.0721], ["Te", 0.9855, 0.1668, 0.0065], ["Te", 0.9904, 0.168, 0.1413], ["Mo", 0.4895, 0.8326, 0.0716], ["Te", 0.1564, 0.4975, 0.001], ["Te", 0.1578, 0.5016, 0.1427], ["Mo", 0.4882, 0.3312, 0.0702], ["Te", 0.1554, 0.0004, 0.9983], ["Te", 0.1578, 0.9978, 0.1336], ["Mo", 0.6572, 0.6663, 0.0712], ["Te", 0.3232, 0.3343, 0.9998], ["Te", 0.3239, 0.3305, 0.1428], ["Mo", 0.8191, 0.9958, 0.0726], ["Te", 0.4888, 0.6648, 0.0019], ["Te", 0.4906, 0.6658, 0.1422], ["Mo", 0.6578, 0.1661, 0.0704], ["Te", 0.324, 0.8295, 0.9993], ["Te", 0.3213, 0.8342, 0.1407], ["Mo", 0.8218, 0.4977, 0.0696], ["Te", 0.4934, 0.1678, 0.999], ["Te", 0.4886, 0.1642, 0.1397], ["Mo", 0.9858, 0.828, 0.0684], ["Te", 0.6551, 0.4992, 0.0001], ["Te", 0.6548, 0.4969, 0.1407], ["Mo", 0.9893, 0.3376, 0.0727], ["Te", 0.6555, 0.9974, 0.0012], ["Te", 0.6548, 0.9992, 0.1425], ["Al", 0.5422, 0.8063, 0.6046], ["O", 0.9931, 0.8345, 0.8203], ["Al", 0.9183, 0.2364, 0.5202], ["Al", 0.3023, 0.6841, 0.6222], ["Al", 0.1835, 0.5321, 0.5357], ["O", 0.22, 0.1069, 0.3214], ["O", 0.5346, 0.9516, 0.2877], ["O", 0.0494, 0.8965, 0.3921], ["Al", 0.4383, 0.4064, 0.424], ["Er", 0.8276, 0.083, 0.4153], ["O", 0.0119, 0.8161, 0.2285], ["Al", 0.3424, 0.2775, 0.6065], ["Al", 0.1792, 0.3956, 0.761], ["O", 0.4286, 0.3833, 0.2912], ["O", 0.5948, 0.7347, 0.4719], ["Er", 0.6637, 0.1908, 0.8019], ["O", 0.5499, 0.3902, 0.3864], ["O", 0.9446, 0.9382, 0.6234], ["Al", 0.666, 0.7644, 0.7034], ["Al", 0.2715, 0.2384, 0.7217], ["O", 0.4777, 0.0442, 0.6645], ["O", 0.9101, 0.01, 0.7851], ["O", 0.0908, 0.4576, 0.7335], ["O", 0.8335, 0.3653, 0.7731], ["O", 0.0354, 0.1201, 0.3943], ["O", 0.7885, 0.6649, 0.4923], ["O", 0.6071, 0.699, 0.5896], ["O", 0.0725, 0.4382, 0.4064], ["Er", 0.4676, 0.5773, 0.5281], ["O", 0.9107, 0.1765, 0.5823], ["Er", 0.7909, 0.6587, 0.8043], ["O", 0.4435, 0.445, 0.5997], ["O", 0.4714, 0.1708, 0.3225], ["O", 0.0705, 0.0669, 0.2359], ["O", 0.9652, 0.6999, 0.3204], ["O", 0.6693, 0.4579, 0.6073], ["O", 0.3777, 0.3357, 0.7702], ["O", 0.5774, 0.2799, 0.7326], ["O", 0.0757, 0.2704, 0.8005], ["Er", 0.1584, 0.8192, 0.4974], ["Er", 0.0198, 0.0607, 0.5569], ["Er", 0.1618, 0.8469, 0.7656], ["Al", 0.6876, 0.264, 0.4597], ["Er", 0.9664, 0.4904, 0.4644], ["O", 0.6976, 0.076, 0.7378], ["O", 0.8313, 0.4423, 0.5393], ["O", 0.8049, 0.2224, 0.4737], ["Al", 0.9407, 0.4816, 0.8194], ["O", 0.673, 0.2337, 0.6138], ["O", 0.596, 0.5023, 0.8039], ["O", 0.5859, 0.7853, 0.7569], ["O", 0.042, 0.3899, 0.517], ["Al", 0.975, 0.256, 0.8552], ["O", 0.0085, 0.4916, 0.3101], ["O", 0.3796, 0.4972, 0.393], ["Er", 0.0777, 0.3249, 0.6376], ["Er", 0.8699, 0.52, 0.2716], ["O", 0.5016, 0.0008, 0.8138], ["O", 0.9849, 0.1594, 0.4858], ["Er", 0.7866, 0.4084, 0.6853], ["O", 0.3604, 0.2196, 0.6721], ["Al", 0.8982, 0.7742, 0.2761], ["O", 0.6429, 0.9294, 0.3777], ["O", 0.5494, 0.4868, 0.474], ["Er", 0.6797, 0.8844, 0.2986], ["O", 0.8964, 0.2146, 0.3513], ["Al", 0.0817, 0.7505, 0.6344], ["O", 0.1126, 0.0091, 0.4899], ["Er", 0.9721, 0.9843, 0.7042], ["Er", 0.1889, 0.9741, 0.2498], ["O", 0.2173, 0.3412, 0.7043], ["O", 0.4423, 0.7601, 0.6625], ["O", 0.987, 0.401, 0.8624], ["O", 0.2818, 0.7644, 0.751], ["Al", 0.7019, 0.5347, 0.4457], ["O", 0.2617, 0.6224, 0.2907], ["O", 0.1359, 0.634, 0.5097], ["Er", 0.0186, 0.1269, 0.309], ["O", 0.502, 0.2209, 0.83], ["O", 0.7657, 0.6269, 0.2604], ["Al", 0.5963, 0.5551, 0.6269], ["Al", 0.4462, 0.1479, 0.6986], ["Al", 0.599, 0.2886, 0.3573], ["O", 0.8513, 0.9104, 0.4382], ["O", 0.3165, 0.0202, 0.4149], ["Er", 0.4679, 0.9048, 0.7242], ["Al", 0.0163, 0.9949, 0.434], ["Al", 0.9382, 0.7267, 0.3858], ["O", 0.3358, 0.9615, 0.5208], ["O", 0.29, 0.5434, 0.7874], ["O", 0.5696, 0.5984, 0.6917], ["O", 0.3445, 0.1504, 0.2277], ["O", 0.7699, 0.6365, 0.3896], ["Er", 0.4841, 0.0593, 0.5783], ["Er", 0.0874, 0.0609, 0.8251], ["O", 0.5881, 0.2338, 0.5141], ["O", 0.935, 0.6052, 0.6466], ["O", 0.7174, 0.7796, 0.85], ["Al", 0.2076, 0.9887, 0.3659], ["Er", 0.8553, 0.6185, 0.5665], ["O", 0.1794, 0.2319, 0.5981], ["O", 0.8453, 0.5354, 0.8532], ["O", 0.814, 0.5719, 0.7352], ["Er", 0.1566, 0.3315, 0.4466], ["O", 0.2263, 0.7653, 0.6383], ["O", 0.029, 0.1598, 0.8867], ["O", 0.8593, 0.8803, 0.3033], ["O", 0.3535, 0.7829, 0.3883], ["Al", 0.3758, 0.2188, 0.2892], ["Er", 0.1674, 0.6915, 0.3493], ["O", 0.7084, 0.401, 0.3135], ["O", 0.2345, 0.9915, 0.836], ["Er", 0.337, 0.1319, 0.4875], ["Al", 0.8741, 0.6926, 0.6884], ["Al", 0.1859, 0.6059, 0.7666], ["Er", 0.459, 0.9904, 0.363], ["O", 0.1357, 0.3409, 0.3148], ["O", 0.3995, 0.7102, 0.5654], ["Al", 0.7843, 0.8305, 0.6052], ["O", 0.069, 0.6275, 0.7978], ["O", 0.7601, 0.426, 0.441], ["Al", 0.0185, 0.3707, 0.3434], ["O", 0.6135, 0.1837, 0.4017], ["O", 0.1547, 0.0922, 0.7456], ["Er", 0.7543, 0.1071, 0.6396], ["O", 0.8294, 0.0671, 0.2644], ["Er", 0.9086, 0.2342, 0.7451], ["O", 0.9518, 0.1428, 0.6838], ["O", 0.3833, 0.185, 0.5696], ["Er", 0.7259, 0.9475, 0.8077], ["O", 0.2801, 0.494, 0.4979], ["Al", 0.6805, 0.3405, 0.5669], ["O", 0.5991, 0.9658, 0.5874], ["O", 0.3553, 0.0322, 0.7473], ["O", 0.817, 0.885, 0.5409], ["O", 0.0426, 0.8177, 0.6929], ["O", 0.815, 0.1536, 0.8348], ["O", 0.3055, 0.277, 0.4492], ["O", 0.0483, 0.7812, 0.5702], ["O", 0.8117, 0.7832, 0.7282], ["O", 0.706, 0.879, 0.6537], ["Er", 0.4949, 0.7275, 0.4007], ["O", 0.2392, 0.8925, 0.3225], ["O", 0.5455, 0.6753, 0.3214], ["Er", 0.6267, 0.5414, 0.3207], ["O", 0.8861, 0.3098, 0.6703], ["O", 0.7786, 0.6907, 0.6326], ["O", 0.031, 0.6778, 0.422], ["Al", 0.3918, 0.0588, 0.8163], ["O", 0.1903, 0.5237, 0.6058], ["Er", 0.4718, 0.561, 0.7665], ["Al", 0.5205, 0.3412, 0.7861], ["Al", 0.7568, 0.7946, 0.4841], ["Er", 0.3323, 0.4873, 0.3096], ["H", 0.8075, 0.1313, 0.2703], ["H", 0.5076, 0.971, 0.2554], ["H", 0.9906, 0.0018, 0.2228], ["H", 0.1865, 0.5697, 0.2704], ["H", 0.0315, 0.8194, 0.8506], ["H", 0.0109, 0.1378, 0.9234], ["H", 0.7148, 0.771, 0.8875], ["H", 0.8314, 0.5157, 0.8899]]}, "structure_after_r2scan": {"lattice_angstrom": [[12.271, 0.0, 0.0], [-6.135, 10.627, 0.0], [0.0, 0.0, 25.537]], "sites_fractional": [["Mo", 0.1473, 0.6842, 0.0685], ["Te", 0.814, 0.3482, 0.9972], ["Te", 0.811, 0.3501, 0.1417], ["Mo", 0.3206, 0.0148, 0.0671], ["Te", 0.9779, 0.6785, 0.9975], ["Te", 0.9767, 0.6769, 0.1386], ["Mo", 0.1491, 0.1869, 0.0698], ["Te", 0.8106, 0.8471, 0.9983], ["Te", 0.8134, 0.8443, 0.1413], ["Mo", 0.3134, 0.5108, 0.0701], ["Te", 0.976, 0.1832, 0.0042], ["Te", 0.9796, 0.1832, 0.1405], ["Mo", 0.475, 0.8443, 0.0699], ["Te", 0.1465, 0.514, 0.9999], ["Te", 0.1475, 0.5175, 0.1398], ["Mo", 0.4735, 0.3425, 0.0685], ["Te", 0.1464, 0.0152, 0.9994], ["Te", 0.1481, 0.0124, 0.1332], ["Mo", 0.6461, 0.6827, 0.0696], ["Te", 0.3107, 0.3469, 0.9974], ["Te", 0.3134, 0.3454, 0.1423], ["Mo", 0.8117, 0.01, 0.0712], ["Te", 0.4777, 0.6791, 0.9995], ["Te", 0.479, 0.6795, 0.1406], ["Mo", 0.65, 0.1847, 0.0684], ["Te", 0.3141, 0.8463, 0.9968], ["Te", 0.3113, 0.8489, 0.1405], ["Mo", 0.8114, 0.5108, 0.0681], ["Te", 0.4835, 0.1823, 0.9969], ["Te", 0.4821, 0.1811, 0.1396], ["Mo", 0.9737, 0.8416, 0.0681], ["Te", 0.6431, 0.5134, 0.9991], ["Te", 0.6422, 0.5104, 0.1383], ["Mo", 0.9761, 0.3514, 0.0709], ["Te", 0.6458, 0.0117, 0.0003], ["Te", 0.6443, 0.0137, 0.1395], ["Al", 0.5479, 0.8055, 0.6063], ["O", 0.9919, 0.8388, 0.8143], ["Al", 0.9213, 0.2295, 0.5182], ["Al", 0.308, 0.6814, 0.6248], ["Al", 0.185, 0.5264, 0.5402], ["O", 0.223, 0.1101, 0.3228], ["O", 0.5379, 0.944, 0.2928], ["O", 0.0486, 0.8898, 0.3877], ["Al", 0.4431, 0.4061, 0.4286], ["Er", 0.8377, 0.0809, 0.4111], ["O", 0.0097, 0.8255, 0.227], ["Al", 0.3424, 0.2751, 0.6024], ["Al", 0.1707, 0.4004, 0.7648], ["O", 0.4412, 0.389, 0.2952], ["O", 0.5949, 0.7282, 0.4743], ["Er", 0.6635, 0.1904, 0.7963], ["O", 0.5597, 0.4007, 0.3897], ["O", 0.9501, 0.9337, 0.6207], ["Al", 0.6713, 0.7603, 0.7025], ["Al", 0.2626, 0.2455, 0.7186], ["O", 0.4685, 0.0485, 0.6591], ["O", 0.9036, 0.0114, 0.778], ["O", 0.0741, 0.4662, 0.7539], ["O", 0.8301, 0.3522, 0.7649], ["O", 0.0368, 0.1101, 0.3944], ["O", 0.7916, 0.6604, 0.4931], ["O", 0.6119, 0.6962, 0.5894], ["O", 0.0862, 0.4412, 0.4144], ["Er", 0.4717, 0.5748, 0.5303], ["O", 0.9081, 0.1635, 0.5795], ["Er", 0.7941, 0.6524, 0.8012], ["O", 0.4479, 0.4423, 0.5978], ["O", 0.4718, 0.171, 0.3255], ["O", 0.0602, 0.0631, 0.2423], ["O", 0.9642, 0.6839, 0.318], ["O", 0.6759, 0.4561, 0.6059], ["O", 0.3782, 0.3426, 0.7645], ["O", 0.5748, 0.2819, 0.7271], ["O", 0.0726, 0.2628, 0.8004], ["Er", 0.1634, 0.8091, 0.498], ["Er", 0.0171, 0.0544, 0.5547], ["Er", 0.1619, 0.8492, 0.7646], ["Al", 0.6938, 0.2582, 0.4612], ["Er", 0.9734, 0.4889, 0.467], ["O", 0.6962, 0.0747, 0.7312], ["O", 0.844, 0.444, 0.541], ["O", 0.8112, 0.2152, 0.4703], ["Al", 0.9541, 0.4779, 0.8066], ["O", 0.6882, 0.2381, 0.6179], ["O", 0.5973, 0.5062, 0.7995], ["O", 0.5937, 0.778, 0.7571], ["O", 0.0418, 0.3846, 0.5223], ["Al", 0.9647, 0.2478, 0.853], ["O", 0.0319, 0.5021, 0.3162], ["O", 0.3741, 0.4934, 0.4029], ["Er", 0.0714, 0.3135, 0.6321], ["Er", 0.8714, 0.489, 0.2782], ["O", 0.4991, 0.0038, 0.8054], ["O", 0.9942, 0.1593, 0.4842], ["Er", 0.7963, 0.4025, 0.6838], ["O", 0.351, 0.2231, 0.6692], ["Al", 0.8887, 0.7383, 0.2689], ["O", 0.64, 0.9216, 0.3838], ["O", 0.5536, 0.4829, 0.4788], ["Er", 0.6674, 0.8625, 0.3071], ["O", 0.913, 0.2314, 0.3548], ["Al", 0.0872, 0.7468, 0.6337], ["O", 0.1099, 0.9988, 0.489], ["Er", 0.9713, 0.9774, 0.701], ["Er", 0.1835, 0.9794, 0.2506], ["O", 0.1961, 0.3427, 0.705], ["O", 0.4488, 0.7629, 0.6646], ["O", 0.9799, 0.394, 0.8579], ["O", 0.2896, 0.7753, 0.752], ["Al", 0.703, 0.5268, 0.4464], ["O", 0.2807, 0.6267, 0.2983], ["O", 0.142, 0.6285, 0.5109], ["Er", 0.0534, 0.1529, 0.3146], ["O", 0.5042, 0.2245, 0.8242], ["O", 0.7765, 0.5828, 0.2507], ["Al", 0.6014, 0.5506, 0.6256], ["Al", 0.4398, 0.1529, 0.694], ["Al", 0.5962, 0.2876, 0.3623], ["O", 0.8506, 0.904, 0.4368], ["O", 0.315, 0.015, 0.4152], ["Er", 0.4645, 0.9171, 0.7192], ["Al", 0.0147, 0.9827, 0.4326], ["Al", 0.9433, 0.7179, 0.3836], ["O", 0.3374, 0.9568, 0.5211], ["O", 0.2952, 0.5489, 0.7858], ["O", 0.5728, 0.5948, 0.6897], ["O", 0.3404, 0.1535, 0.2289], ["O", 0.7774, 0.6301, 0.3911], ["Er", 0.4891, 0.0615, 0.5755], ["Er", 0.0792, 0.0593, 0.8199], ["O", 0.6043, 0.2279, 0.5185], ["O", 0.9404, 0.6012, 0.6453], ["O", 0.7328, 0.7862, 0.8475], ["Al", 0.2102, 0.9867, 0.3651], ["Er", 0.8599, 0.6161, 0.5664], ["O", 0.1782, 0.227, 0.5933], ["O", 0.8441, 0.5216, 0.8413], ["O", 0.8193, 0.5659, 0.7331], ["Er", 0.1691, 0.3355, 0.4515], ["O", 0.2326, 0.7641, 0.6393], ["O", 0.01, 0.1424, 0.8838], ["O", 0.783, 0.7746, 0.2987], ["O", 0.3552, 0.789, 0.392], ["Al", 0.3826, 0.2235, 0.2903], ["Er", 0.1783, 0.6978, 0.3494], ["O", 0.715, 0.3952, 0.3219], ["O", 0.2328, 0.9973, 0.8308], ["Er", 0.3216, 0.1167, 0.4878], ["Al", 0.8791, 0.6875, 0.687], ["Al", 0.1973, 0.6223, 0.7739], ["Er", 0.4614, 0.9908, 0.3654], ["O", 0.1559, 0.3532, 0.3228], ["O", 0.4042, 0.7048, 0.5681], ["Al", 0.7886, 0.8263, 0.6036], ["O", 0.0782, 0.647, 0.801], ["O", 0.7657, 0.4208, 0.4439], ["Al", 0.0394, 0.3834, 0.3506], ["O", 0.6061, 0.1779, 0.4056], ["O", 0.1489, 0.0967, 0.7419], ["Er", 0.7587, 0.1041, 0.6386], ["O", 0.8443, 0.039, 0.2985], ["Er", 0.9055, 0.2149, 0.7426], ["O", 0.9463, 0.1303, 0.6789], ["O", 0.3854, 0.1818, 0.5667], ["Er", 0.7229, 0.9399, 0.8055], ["O", 0.2815, 0.4846, 0.505], ["Al", 0.6944, 0.3401, 0.5688], ["O", 0.5993, 0.965, 0.5897], ["O", 0.3507, 0.035, 0.7421], ["O", 0.8192, 0.883, 0.5395], ["O", 0.0466, 0.815, 0.6914], ["O", 0.8061, 0.1453, 0.8301], ["O", 0.3093, 0.2714, 0.4507], ["O", 0.0534, 0.7739, 0.5685], ["O", 0.8174, 0.778, 0.7258], ["O", 0.7111, 0.875, 0.6526], ["Er", 0.4909, 0.7276, 0.4075], ["O", 0.2411, 0.8933, 0.3203], ["O", 0.5388, 0.6652, 0.3336], ["Er", 0.6527, 0.5563, 0.3199], ["O", 0.9053, 0.3108, 0.6693], ["O", 0.7845, 0.687, 0.6308], ["O", 0.0391, 0.6753, 0.422], ["Al", 0.3906, 0.0635, 0.8107], ["O", 0.1926, 0.52, 0.6099], ["Er", 0.474, 0.5626, 0.7633], ["Al", 0.5215, 0.3452, 0.7808], ["Al", 0.758, 0.7887, 0.4836], ["Er", 0.3523, 0.4942, 0.3193], ["H", 0.8288, 0.1086, 0.305], ["H", 0.5117, 0.9592, 0.2594], ["H", 0.9797, 0.9965, 0.2301], ["H", 0.2062, 0.5704, 0.2783], ["H", 0.0311, 0.8257, 0.8449], ["H", 0.9835, 0.112, 0.9189], ["H", 0.7331, 0.7784, 0.8851], ["H", 0.8459, 0.5058, 0.8781]]}, "definitions": "The barrier for holes is the channel's valence edge less the insulator's, and that for electrons is the insulator's conduction edge less the channel's. By our own rule, the glass's valence edge passes over one filled level for every 20 anions, which in oxides usually puts it 0.2 to 0.7 eV under the highest, and with nitrogen can put it further. Its conduction edge passes over up to as many empty levels that are spread over fewer than ten atoms.", "run_times": ["r²SCAN and HSE06 on the channel in our DFT code, 2 runs (3 to 12 atoms): 17 to 235 s each on 16 vCPUs (AMD EPYC, Intel Xeon).", "melt, quench and vibrations of the glass with PET-MAD, 6 runs (110 atoms): 2,322 to 3,211 s each on 4 vCPUs (AMD EPYC).", "r²SCAN relaxation of the glass in our DFT code, 6 runs (110 atoms): 105 to 1,560 s each on 16 vCPUs (AMD EPYC, Intel Xeon).", "levels of the glass in our DFT code, once with HSE06 and twice with dielectric-dependent PBE0, 6 runs (110 atoms): 203 to 401 s each on 16 vCPUs (AMD EPYC, Intel Xeon).", "melt and quench of the film with PET-MAD, 16 runs (162 atoms): 2,057 to 3,717 s each on 4 vCPUs (AMD EPYC).", "relaxation of the sheet on the film with PET-MAD and D3, 16 runs (198 atoms): 492 to 860 s each on 4 vCPUs (AMD EPYC, Intel Xeon).", "r²SCAN+rVV10 relaxation of the stack in our DFT code, 15 runs (198 atoms): 114 to 372 s each on 16 vCPUs (AMD EPYC, Intel Xeon).", "r²SCAN+rVV10 relaxation of the stack in our DFT code, with no result as it stopped with an error, 2 runs: 229 to 234 s each on 16 vCPUs (AMD EPYC)."]}